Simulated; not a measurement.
{"formula": "AgGaCr4S8", "space_group": "F-43m", "property": "lattice thermal conductivity", "of": {"temperature_K": 300}, "method": {"name": "the phonons' Boltzmann equation with three-phonon, four-phonon and isotope scattering but none by spins, and wave-like tunnelling between branches, on forces from r²SCAN", "program": "The DFT code, phono3py 4.13 and FourPhonon 1.3, with our own scripts for the force constants", "known_error": "In our test of r²SCAN near 300 K on 44 crystals that are bonded in three dimensions, it lay typically 13% above single crystals' measured values and 50% above polycrystals', and one in ten was off by a factor of 2. None of those was a metal or a magnet, or held hydrogen."}, "notes": ["The crystal is taken as perfectly ordered, and any mixing of its elements on one kind of site, as in a solid solution, would usually lower the conductivity, and greatly if their masses differ widely.", "The conductivity is a mean over directions, for the perfect lattice as it is at 0 K, whether or not that survives to this temperature.", "The force constants were fitted to the forces in 28 randomly displaced supercells, with Born charges found by perturbation theory with PBEsol+U, on the crystal as relaxed in that, with a U of 2.8 eV on Cr.", "The strongest bonds set the cubic forces' share, which says little of a loosely held atom.", "The carriers' medians are weighted by the heat that each mode carries, and that of the free path needn't be the product of the other two. These medians follow whichever modes still carry the heat, so more scattering can raise them.", "Branches are counted from the lowest at each wavevector.", "The phonons' mesh has 729 wavevectors, and a listed mode's share of the heat is that of all its equivalent wavevectors together. The modes nearest Γ also stand for the longer waves that the mesh misses, so their shares, and those of the lowest frequencies, depend on the mesh.", "Tunnelling between branches is in the conductivity, and is left out of the shares of the heat and of the medians.", "An element's sites are numbered in the order in which the structure lists them.", "The heat capacity and the diffusivity too are the vibrations' alone.", "Wavevectors q are in the reciprocal axes of the conventional cell.", "The remaining notes are on the crystal's structure and ground state.", "r²SCAN can choose the wrong magnetic order, or give one to a crystal that really has none."], "caution": "The crystal's structure or ground state is in some doubt; see the notes after the results.", "structure": {"cell": {"a": 10.099}, "sites": [["Ag", "4a", 0, 0, 0], ["Ga", "4c", 0.25, 0.25, 0.25], ["Cr", "16e", 0.6283, 0.6283, 0.6283], ["S", "16e", 0.3829, 0.3829, 0.3829], ["S", "16e", 0.8608, 0.8608, 0.8608]], "relaxed_in": "r²SCAN", "starting_structure": "a calculated one, made by putting other elements into a structure from the Materials Project or the Crystallography Open Database and relaxing it with the learned potential PET-OMat"}, "values": {"conductivity_W_per_m_K": 9.4, "isotopically_pure_conductivity_W_per_m_K": 9.5, "conductivity_in_100_nm_grains_W_per_m_K": 3.9, "frequency_below_which_heat_is_carried_in_100_nm_grains_cm-1": {"50%": 67, "90%": 191}, "percent_of_heat_by_the_lowest_three_branches_in_100_nm_grains": 56, "lattice_thermal_diffusivity_mm2_per_s": 4.7, "isochoric_heat_capacity_MJ_per_m3_K": 1.99, "heat_carriers": {"median_free_path_nm": 180, "median_speed_km_per_s": 2.8, "median_lifetime_ps": 64, "percent_of_heat_capacity_that_carries_half_the_heat": 0.38}, "frequency_below_which_heat_is_carried_cm-1": {"50%": 38, "90%": 138}, "percent_of_heat_by_frequency_cm-1": {"0 to 20": 17, "20 to 40": 33, "40 to 60": 22, "60 to 80": 7, "80 to 100": 2, "100 to 120": 4, "120 to 140": 5, "140 to 160": 4, "160 to 180": 1, "over 180": 5}, "percent_of_heat_by_branch": {"1": 26, "2": 30, "3": 25, "4": 1, "5": 1, "6": 2, "7 to 42": 15}, "modes_that_carry_the_most_heat": [{"branch": 3, "at": "q = (1/9, 1/9, 1/9)", "equivalent_wavevectors": 8, "frequency_cm-1": 38, "speed_km_per_s": 5.8, "lifetime_ps": 99, "percent_of_heat": 11.3}, {"branch": 2, "at": "q = (1/9, 1/9, 1/9)", "equivalent_wavevectors": 8, "frequency_cm-1": 18, "speed_km_per_s": 2.8, "lifetime_ps": 310, "percent_of_heat": 8.4}, {"branch": 1, "at": "q = (1/9, 1/9, 1/9)", "equivalent_wavevectors": 8, "frequency_cm-1": 18, "speed_km_per_s": 2.8, "lifetime_ps": 310, "percent_of_heat": 8.4}, {"branch": 3, "at": "q = (2/9, 0, 0)", "equivalent_wavevectors": 6, "frequency_cm-1": 42, "speed_km_per_s": 5.5, "lifetime_ps": 80, "percent_of_heat": 5.9}, {"branch": 1, "at": "q = (1/3, 1/9, 1/9)", "equivalent_wavevectors": 24, "frequency_cm-1": 36, "speed_km_per_s": 2.9, "lifetime_ps": 64, "percent_of_heat": 3.9}, {"branch": 2, "at": "q = (1/3, 1/9, 1/9)", "equivalent_wavevectors": 24, "frequency_cm-1": 36, "speed_km_per_s": 2.7, "lifetime_ps": 75, "percent_of_heat": 3.9}, {"branch": 1, "at": "q = (2/9, 0, 0)", "equivalent_wavevectors": 6, "frequency_cm-1": 23, "speed_km_per_s": 3.0, "lifetime_ps": 180, "percent_of_heat": 3.8}, {"branch": 2, "at": "q = (2/9, 0, 0)", "equivalent_wavevectors": 6, "frequency_cm-1": 23, "speed_km_per_s": 3.0, "lifetime_ps": 180, "percent_of_heat": 3.8}], "heat_capacity_weighted_anharmonic_linewidth_percent_of_frequency": 0.76, "cubic_forces_at_classical_thermal_displacements_percent_of_harmonic": 17, "four_phonon_percent_of_heat_carrying_phonons_scattering": 7, "tunnelling_percent_of_conductivity": 2}, "ground_state": {"method": "r²SCAN", "program": "dft", "energy_above_hull_meV_per_atom": 0, "magnetic_order": "antiferromagnetic"}, "notes_on_the_results": {"notes": ["The forces are those of the antiferromagnetic state that was calculated, at 0 K. Its spins then have less symmetry than the crystal, so the fit averages the force constants over their domains, and misses the harmonic forces by 2.5%. Heat that the spins carry is left out, and so is their scattering of phonons. That scattering would lower the lattice's part, above all where the spins are disordered. In our test at 300 K, MnF₂, MnO and MnTe, and NiO and Fe₂O₃ with a U, came out at 0.7 to 1.4 times their measured conductivities, but Cr₂O₃ at 3.4 times.", "The conductivity would be 7% higher without four-phonon scattering, and unchanged in the relaxation-time approximation.", "Our own correction for the longest sound waves, which phono3py's mesh samples poorly, gives 19% of the conductivity.", "The grains' walls are taken to scatter every phonon. The conductivity in grains includes 0.15 W/(m K) of tunnelling, which was calculated again with the walls' scattering added to the modes' widths.", "By the fitted force constants, the lowest optical mode at Γ is 94 cm⁻¹, with 74% of its kinetic energy on Ag and 14% on S; and the lowest mode of the waves that double the cell, at L, is 62 cm⁻¹, moving the atoms mostly across the wavevector, with 47% of its kinetic energy on Ag, 27% on S (19% on S2) and 25% on Cr. A mode can be low because its atoms are heavy, so these shares needn't show which atom is held most loosely.", "A separate calculation of its harmonic spectrum, by frozen waves, found no imaginary mode at its own wavevectors.", "The remaining notes are on the crystal's structure and ground state.", "In its magnetic order, a distortion strains the crystal by up to 0.2%, which is averaged out in the structure that is given.", "Without a U, the gap in r²SCAN of a compound with moments on an open d shell can be several times too narrow."]}, "run_times": {"this_property": ["Drawing of randomly displaced supercells: 1 s on 4 vCPUs (Intel Xeon).", "r²SCAN single point, 11 runs (spin-polarised): from 45 s (140 atoms, 3 k-points) to 1.8 min (140 atoms, 6 k-points) on 16 vCPUs, summing to 14 min.", "r²SCAN single point, 10 runs (spin-polarised): from 3 s (84 atoms, 4 k-points) to 8 s (140 atoms, 12 k-points) on one H100 GPU, summing to 50 s.", "r²SCAN single point, 11 runs (spin-polarised): from 67 s (112 atoms, 3 k-points) to 4.5 min (112 atoms, 4 k-points) on 4 vCPUs, summing to 27 min.", "PBEsol+U single point, 2 runs (28 atoms, spin-polarised): 48 s (36 k-points) and 54 s (72 k-points) on 4 vCPUs (Intel Xeon 6975P-C).", "PBEsol+U relaxation (28 atoms, 36 k-points, spin-polarised, 5 steps): 47 s on 4 vCPUs (AMD EPYC 9R45).", "PBEsol+U single point with band energies, 2 runs (28 atoms, 72 k-points, spin-polarised): 38 s (bands at 6 k-points) and 71 s (bands at 29 k-points) on 4 vCPUs (AMD EPYC).", "PBEsol+U DFPT permittivity and Born charges with their ground state (28 atoms, 75 k-points, 384-point k-mesh for the field's response in a reduced basis, spin-polarised): 5.0 min on 32 vCPUs (AMD EPYC).", "phono3py and FourPhonon, phonon Boltzmann transport with three-phonon scattering and randomly sampled four-phonon processes, after a fit of force constants to given forces (14 atoms, 729 three-phonon q-points): 96 s on 16 vCPUs (AMD EPYC).", "Together these used 8.9 vCPU-hours and 50 s of an H100."]}}